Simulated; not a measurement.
{"formula": "SrCa2LaAg4", "space_group": "R-3m", "property": "optical response and colour of a metal", "method": {"name": "r²SCAN", "program": "dft", "known_error": "In our tests on 21 metals, its reflectance near 633 nm missed the measured one by 4 percentage points in the median, but by 19 to 28 in copper, TiN and AuAl₂, and in an earlier test by 38 in VN."}, "notes": ["The spectrum is that of independent particles, without local fields or spin–orbit coupling. The free electrons' damping isn't calculated, but taken as 0.1 eV. The transitions between bands are smeared by 0.1 eV, and their lifetimes, which would smooth peaks and dips, are left out.", "A reflectance is a flat surface's at normal incidence, and the colour is that of its mirror reflection in daylight. They and ε are means over polarisations. The film is free-standing and has that mean ε, and the sunlight is AM1.5G. The sphere is far smaller than the wavelength, and a value for a range is a mean over photon energy. The dip is the lowest clear local minimum from 390 to 750 nm, and its place is only rough.", "r²SCAN puts the filled d bands of Ag too high, so any transitions from them begin too low, in a true metal by some tenths of an eV. r²SCAN misplaces the f levels of La, so the transitions from or to them are unreliable.", "The lowest plasmon is taken as the first energy at which ε₁ rises through zero with an ε₂ under 2, or under 5 if that zero is sharp. The strongest peak of energy loss can lie far higher. Over 8 eV ε₁ often grazes zero, so the plasmon can be many eV wide, and another zero could have counted. Its energy hasn't been tested against measurement."], "values": {"unscreened_plasma_energy_of_free_electrons_eV": 4.15, "least_unscreened_plasma_energy_over_polarisations_eV": 4.02, "polarisation_of_plasmon_and_onset": "none, as they are those of the mean ε", "lowest_plasmon_eV": 10.28, "interband_onset_eV": null, "reflectance_percent": {"450 nm": 50, "550 nm": 45, "633 nm": 41, "650 nm": 38}, "permittivity_at_633_nm": {"ε1": 0.19, "ε2": 9.4}, "dip_in_reflectance": {"wavelength_nm": 670, "reflectance_percent": 35}, "interband_ε2": {"0.5 eV": 89, "0.75 eV": 32, "1 eV": 14, "1.25 eV": 6.4, "1.5 eV": 4.1, "2 eV": 9.7, "3 eV": 4.9, "5 eV": 4.1}, "colour_CIELAB": {"L*": 73, "a*": -3, "b*": -3, "C*": 4}, "sunlight_absorbed_by_an_opaque_piece_percent": 38, "daylight_through_a_10_nm_film_percent": 42, "width_of_hyperbolic_range_eV": 0.0, "absorption_of_a_small_sphere_in_water_um2_per_um3": {"400 to 700 nm": 35, "700 to 1350 nm": 12}, "mean_interband_ε2_from_800_to_2500_nm": 23}, "structure": {"cell": {"a": 5.326, "c": 26.234}, "sites": [["Sr", "3a", 0, 0, 0], ["Ca", "6c", 0, 0, 0.2502], ["La", "3b", 0, 0, 0.5], ["Ag", "6c", 0, 0, 0.128], ["Ag", "6c", 0, 0, 0.3783]], "relaxed_in": "r²SCAN", "starting_structure": "a calculated one from the Alexandria database"}, "ground_state": {"method": "r²SCAN", "program": "dft", "energy_above_hull_meV_per_atom": 28, "magnetic_order": "none"}, "notes_on_the_results": {"notes": ["The free electrons' plasma energy is 4.15 eV (4.2 across c and 4.0 along c). The mean ε₁ first rises through zero at 1.86 eV, but with an ε₂ of 6.8 that is too damped to count as a plasmon. The lowest zero that is sharp, or has little loss, is the plasmon at 10.28 eV.", "Up to 8 eV, the mean ε₂ of the transitions between bands has local peaks of 9.5 at 2.2 eV and 5.5 at 4.0 eV. It is already over 1 at 0.3 eV, the lowest energy that is looked at, so no onset is given. A clear window, in which it stays under 1 just above the plasmon, is looked for only where the plasmon lies under 5 eV.", "At 633 nm, by axis, ε is 0.86 + 9.3i across c and −1.2 + 9.6i along c. Depending on the polarisation, it reflects 39% across c and 44% along c, a contrast of 5 points.", "Between 0.5 and 5 eV, a small sphere of it in water absorbs with its most prominent peak at 1.69 eV, where its cross-section for each volume is 40 μm² per μm³ and ε is −3.8 + 4.3i. By 5 eV that cross-section has risen further, to 84. The sphere's plasmon needs ε₁ near −3.5 and a small ε₂.", "From 4.30 eV to 4.69 eV, ε₁ is negative for one polarisation and positive for another, and that is the widest of several such stretches. But to count as hyperbolic it has to be larger in size than ε₂ in both, and no such range is 0.05 eV wide. Within that stretch it comes nearest at 4.48 eV, where ε is 0.33 + 4.7i across c and −0.75 + 4.8i along c."]}, "run_times": {"this_property": ["r²SCAN single point with independent-particle optics (8 atoms, 256 k-points, 147 bands, k·p interpolation between the k-points): 80 s on 4 vCPUs (AMD EPYC)."]}}